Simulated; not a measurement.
{"formula": "Na3Sm2DySe6", "space_group": "C2/m", "property": "band gap", "method": {"name": "HSE06, without phonons or spin–orbit coupling", "program": "our DFT code", "known_error": "In our tests on six semiconductors with 4f electrons in the core, HSE06's gap was narrower than the measured one, mostly an edge of absorption, by 0.35 eV on average and by up to 0.6."}, "notes": ["HSE06's band edges were sought on its k-mesh, at points where the ground state's bands lie at or near their edges, and where its own levels pointed to a narrower gap. So a place that symmetry doesn't fix is usually taken from those bands, and is only rough.", "Real 4f levels can lie within the gap, and absorb light below it.", "Coordinates of k are in the reciprocal axes of the conventional cell.", "The remaining notes are on the crystal's structure and ground state.", "Sm and Dy are calculated as trivalent, with their 4f electrons held in the core, so those moments and levels are left out. Their PAW files are pslibrary's, regenerated with an added f projector that was set by agreement with VASP.", "Sm's empty 4f level may really lie below the conduction band, and narrow the gap."], "structure": {"cell": {"a": 7.207, "b": 12.48, "c": 7.279, "beta": 109.28}, "sites": [["Na", "2a", 0, 0, 0], ["Na", "4g", 0, 0.3326, 0], ["Sm", "4h", 0, 0.1665, 0.5], ["Dy", "2d", 0, 0.5, 0.5], ["Se", "4i", 0.2505, 0, 0.7357], ["Se", "8j", 0.2428, 0.3359, 0.736]], "relaxed_in": "r²SCAN+rVV10", "starting_structure": "a calculated one from the Alexandria database"}, "values": {"band_gap_eV": 2.56, "gap_type": "indirect", "valence_top_at": "Γ", "conduction_bottom_at": "zone-boundary point k = (0, 1, 0)", "least_direct_gap_eV": 3.02, "least_direct_gap_at": "near k = (0, 0.83, 0)"}, "ground_state": {"method": "r²SCAN+rVV10", "program": "our DFT code", "energy_above_hull_meV_per_atom": 1, "band_gap_eV": 2.11, "magnetic_order_without_4f_moments": "none"}, "run_times": {"this_property": ["Our DFT code, HSE06 single point with band energies (12 atoms, 36 k-points, bands at 5 k-points): 3.1 min on 16 vCPUs (Intel Xeon)."]}}